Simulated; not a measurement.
{"formula": "Ni2HfSb", "space_group": "P6_3/mmc", "property": "shifts of the vibrations at Γ with pressure", "method": {"name": "harmonic modes at Γ, from force constants by perturbation theory in r²SCAN, in cells with 2% less and more volume, with the shape and atoms relaxed", "program": "The DFT code, with our own scripts for the modes and their slopes", "known_error": "In our only test on a metal, Sb, the slope was nearly twice the measured one, while in 14 insulators without moments, half of 62 measured slopes, all under 10 cm⁻¹ per GPa, were met within 0.4."}, "notes": ["A Grüneisen parameter is −d ln ν/d ln V, and a slope is that times the frequency over the bulk modulus, both at zero pressure and 0 K.", "In our tests, two codes' Grüneisen parameters differed by up to 0.15 for lines above 170 cm⁻¹, and mostly by up to 0.4 for those from 90 to 150, and none under 90 was compared. For a line near 90 cm⁻¹ that pressure softens fast, they were −5.9 and −4.4.", "In our tests on 20 non-magnetic metals in r²SCAN, 1.5 times the k-points along each axis changed the highest line's Grüneisen parameter by 3% or less in 18, and by 10 and 14% in the other two.", "The k-points can move a metal's low modes far: in our tests a denser mesh raised one by half in one metal, and made a large imaginary one real in another.", "The values leave out spin–orbit coupling."], "caution": "Some of these results are doubtful; see the notes after them.", "values": {"highest_mode_slope_cm-1_per_GPa": 3.0, "highest_mode_gruneisen_parameter": 2.05, "least_gruneisen_parameter_of_modes_from_50_cm-1": 1.4, "modes": [{"frequency_cm-1": 97, "symmetry": "E2u", "allowed_in": "neither Raman nor infrared", "gruneisen_parameter": 1.7, "slope_cm-1_per_GPa": 1.0, "kinetic_energy_and_motion": "Sb 53%, Ni 47%"}, {"frequency_cm-1": 98, "symmetry": "E2g", "allowed_in": "Raman", "gruneisen_parameter": 2.2, "slope_cm-1_per_GPa": 1.3, "kinetic_energy_and_motion": "Hf 87%"}, {"frequency_cm-1": 112, "symmetry": "B1g", "allowed_in": "neither Raman nor infrared", "gruneisen_parameter": 2.4, "slope_cm-1_per_GPa": 1.7, "kinetic_energy_and_motion": "Hf 63%, Ni 37%"}, {"frequency_cm-1": 122, "symmetry": "B2u", "allowed_in": "neither Raman nor infrared", "gruneisen_parameter": 1.4, "slope_cm-1_per_GPa": 1.1, "kinetic_energy_and_motion": "Sb 100%"}, {"frequency_cm-1": 129, "symmetry": "A2u", "allowed_in": "infrared", "gruneisen_parameter": 1.4, "slope_cm-1_per_GPa": 1.1, "kinetic_energy_and_motion": "Sb 71%, Hf 19%"}, {"frequency_cm-1": 138, "symmetry": "B1g", "allowed_in": "neither Raman nor infrared", "gruneisen_parameter": 3.3, "slope_cm-1_per_GPa": 2.8, "kinetic_energy_and_motion": "Ni 63%, Hf 37%"}, {"frequency_cm-1": 140, "symmetry": "E1u", "allowed_in": "infrared", "gruneisen_parameter": 2.2, "slope_cm-1_per_GPa": 1.9, "kinetic_energy_and_motion": "Hf 57%, Sb 26%, Ni 17%"}, {"frequency_cm-1": 160, "symmetry": "A2u", "allowed_in": "infrared", "gruneisen_parameter": 2.7, "slope_cm-1_per_GPa": 2.6, "kinetic_energy_and_motion": "Ni 62%, Hf 38%"}, {"frequency_cm-1": 166, "symmetry": "E1g", "allowed_in": "Raman", "gruneisen_parameter": 2.9, "slope_cm-1_per_GPa": 2.9, "kinetic_energy_and_motion": "Ni 100%; stretches Ni–Sb"}, {"frequency_cm-1": 179, "symmetry": "E2g", "allowed_in": "Raman", "gruneisen_parameter": 2.68, "slope_cm-1_per_GPa": 3.0, "kinetic_energy_and_motion": "Ni 87%; stretches Ni–Sb"}, {"frequency_cm-1": 210, "symmetry": "A1g", "allowed_in": "Raman", "gruneisen_parameter": 2.28, "slope_cm-1_per_GPa": 3.0, "kinetic_energy_and_motion": "Ni 100%"}, {"frequency_cm-1": 213, "symmetry": "B2u", "allowed_in": "neither Raman nor infrared", "gruneisen_parameter": 2.12, "slope_cm-1_per_GPa": 2.8, "kinetic_energy_and_motion": "Ni 100%"}, {"frequency_cm-1": 230, "symmetry": "E2u", "allowed_in": "neither Raman nor infrared", "gruneisen_parameter": 2.11, "slope_cm-1_per_GPa": 3.0, "kinetic_energy_and_motion": "Ni 53%, Sb 47%; stretches Ni–Sb"}, {"frequency_cm-1": 236, "symmetry": "E1u", "allowed_in": "infrared", "gruneisen_parameter": 2.05, "slope_cm-1_per_GPa": 3.0, "kinetic_energy_and_motion": "Ni 55%, Sb 45%; stretches Ni–Sb"}], "bulk_modulus_GPa": 162, "percent_change_of_axes_for_1_percent_of_volume": {"a": 0.25, "c": 0.5}}, "structure": {"cell": {"a": 4.178, "c": 8.232}, "sites": [["Ni", "4f", "1/3", "2/3", 0.5966], ["Hf", "2c", "1/3", "2/3", 0.25], ["Sb", "2a", 0, 0, 0]], "relaxed_in": "r²SCAN", "starting_structure": "a calculated one from the Materials Project"}, "ground_state": {"method": "r²SCAN", "program": "dft", "energy_above_hull_meV_per_atom": 50, "magnetic_order": "none"}, "notes_on_the_results": {"notes": ["If it's really a metal, free electrons largely hide the infrared lines.", "A separate calculation of its harmonic spectrum, by frozen waves, found no imaginary mode at its own wavevectors.", "The remaining notes are on the crystal's structure and ground state.", "Learned potentials relaxed some other structures of this formula and put them higher, and DFT didn't calculate them, so one may still be lower."]}, "run_times": {"this_property": ["r²SCAN relaxation in a fixed cell, 3 runs (8 atoms, 864 k-points, 3 steps): 19 to 27 s each on 4 vCPUs, summing to 71 s.", "r²SCAN relaxation in a fixed cell, 2 runs (8 atoms, 864 k-points): 14 s (3 steps) and 15 s (1 step) on 16 vCPUs (Intel Xeon).", "r²SCAN DFPT Γ-point phonons with their ground state, 3 runs (8 atoms, 864 k-points): 12 to 13 min each on 16 vCPUs (Intel Xeon), summing to 36 min.", "Together these used 9.8 vCPU-hours."]}}